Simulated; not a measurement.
{"formula": "Sr2In3Sn2", "space_group": "C2/m", "property": "optical response and colour of a metal", "method": {"name": "r²SCAN", "program": "dft", "known_error": "In our tests on 21 metals, its reflectance near 633 nm missed the measured one by 4 percentage points in the median, but by 19 to 28 in copper, TiN and AuAl₂, and in an earlier test by 38 in VN."}, "notes": ["The spectrum is that of independent particles, without local fields or spin–orbit coupling. The free electrons' damping isn't calculated, but taken as 0.1 eV. The transitions between bands are smeared by 0.1 eV, and their lifetimes, which would smooth peaks and dips, are left out.", "A reflectance is a flat surface's at normal incidence, and the colour is that of its mirror reflection in daylight. They and ε are means over polarisations. The film is free-standing and has that mean ε, and the sunlight is AM1.5G. The sphere is far smaller than the wavelength, and a value for a range is a mean over photon energy.", "The lowest plasmon is taken as the first energy at which ε₁ rises through zero with an ε₂ under 2, or under 5 if that zero is sharp. The strongest peak of energy loss can lie far higher. Over 8 eV ε₁ often grazes zero, so the plasmon can be many eV wide, and another zero could have counted. Its energy hasn't been tested against measurement.", "The remaining notes are on the crystal's structure and ground state.", "r²SCAN puts grey tin, the reference for Sn, about 0.1 eV per atom too far below white tin, the metal (against the real difference in Mehl et al., arXiv:2010.07168). So a metal's formation energy can be about 0.1 eV too high for each Sn atom, as our fit to measured intermetallics also finds, with a wide scatter. That changes its energy above the hull only where elemental Sn is a competing phase."], "structure": {"cell": {"a": 11.972, "b": 4.688, "c": 7.863, "beta": 107.71}, "sites": [["Sr", "4i", 0.3629, 0, 0.2169], ["In", "2a", 0, 0, 0], ["In", "4i", 0.1028, 0, 0.4313], ["Sn", "4i", 0.3355, 0, 0.7502]], "relaxed_in": "r²SCAN", "starting_structure": "a calculated one from the Alexandria database"}, "values": {"unscreened_plasma_energy_of_free_electrons_eV": 3.74, "least_unscreened_plasma_energy_over_polarisations_eV": 2.19, "polarisation_of_plasmon_and_onset": "in the direction in which the crystal conducts best", "lowest_plasmon_eV": 11.26, "interband_onset_eV": null, "reflectance_percent": {"450 nm": 63, "550 nm": 60, "633 nm": 59, "650 nm": 58}, "permittivity_at_633_nm": {"ε1": 2.2, "ε2": 24}, "interband_ε2": {"0.5 eV": 56, "0.75 eV": 38, "1 eV": 30, "1.25 eV": 29, "1.5 eV": 26, "2 eV": 25, "3 eV": 16, "5 eV": 4.1}, "colour_CIELAB": {"L*": 82, "a*": 0, "b*": -2, "C*": 2}, "sunlight_absorbed_by_an_opaque_piece_percent": 39, "daylight_through_a_10_nm_film_percent": 18, "width_of_hyperbolic_range_eV": 0.0, "absorption_of_a_small_sphere_in_water_um2_per_um3": {"400 to 700 nm": 12, "700 to 1350 nm": 4.0}, "mean_interband_ε2_from_800_to_2500_nm": 34}, "ground_state": {"method": "r²SCAN", "program": "dft", "energy_above_hull_meV_per_atom": 43, "magnetic_order": "none"}, "notes_on_the_results": {"notes": ["The free electrons' plasma energy is 3.74 eV (4.7 at 52° from a, 3.9 along b and 2.2 at 34° from c). The plasmon is given for light polarised in the direction in which the crystal conducts best. With the transitions between bands, the lowest plasmon lies at 11.26 eV, where that polarisation's ε₁ rises through zero and ε₂, with the free electrons' part, is 0.26.", "For light polarised in the direction in which the crystal conducts best, the ε₂ of the transitions between bands is already over 1 at 0.3 eV, the lowest energy that is looked at, so no onset is given. A clear window, in which it stays under 1 just above the plasmon, is looked for only where the plasmon lies under 5 eV.", "At 633 nm, by axis, ε is −13 + 20i at 50° from c, 7.9 + 26i along b and 12 + 27i at 32° from a. Depending on the polarisation, the reflectance runs from 54 to 68%, a contrast of 14 points.", "The absorption of a small sphere of it in water has no strong, clear peak between 0.5 and 5 eV, but rises to 128 μm² per μm³ by 5 eV. The sphere's plasmon needs ε₁ near −3.5 and a small ε₂.", "From 0.31 eV to 2.80 eV, ε₁ is negative for one polarisation and positive for another. But to count as hyperbolic it has to be larger in size than ε₂ in both, and no such range is 0.05 eV wide. Within that stretch it comes nearest at 1.77 eV, where ε is −16 + 23i at 50° from c and 14 + 20i at 33° from a."]}, "run_times": {"this_property": ["r²SCAN single point with independent-particle optics (7 atoms, 288 k-points, 113 bands, k·p interpolation between the k-points): 1.9 min on 4 vCPUs (AMD EPYC)."]}}